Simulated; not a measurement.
{"formula": "ScHfGaGe3", "space_group": "Amm2", "property": "plasma frequency and Fermi velocity", "method": {"name": "r²SCAN", "program": "The DFT code and BoltzTraP2 26.3.1", "known_error": "In our tests on 28 metals, its plasma frequencies missed the measured ones by 13% in the median and were mostly too high, most of all in the magnets Fe and FeSn, at 1.7 and 2.6 times the measured."}, "notes": ["BoltzTraP2 interpolated the bands from 308 irreducible k-points. The sums over the Fermi surface are at 300 K, without spin–orbit coupling. The plasma frequency is Drude's, unscreened. All electrons are taken to have one mean free path λ, which isn't calculated. Correlations that make electrons heavier are left out."], "structure": {"cell": {"a": 3.775, "b": 3.836, "c": 14.852}, "sites": [["Sc", "2a", 0, 0, 0], ["Hf", "2b", 0.5, 0, 0.2001], ["Ga", "2a", 0, 0, 0.3497], ["Ge", "2a", 0, 0, 0.6617], ["Ge", "2b", 0.5, 0, 0.5396], ["Ge", "2b", 0.5, 0, 0.8488]], "relaxed_in": "r²SCAN", "starting_structure": "a calculated one, made by putting other elements into a structure from the Materials Project or the Crystallography Open Database and relaxing it with the learned potential PET-OMat"}, "values": {"plasma_frequency_eV": 5.1, "rms_fermi_velocity_1e5_m_per_s": 6.94, "resistivity_times_mean_free_path_1e-16_ohm_m2": 14.0, "lowest_plasma_frequency_eV": 4.05, "highest_plasma_frequency_eV": 5.85, "resistivity_times_mean_free_path_along_best_axis_1e-16_ohm_m2": 10.9, "resistivity_times_mean_free_path_along_worst_axis_1e-16_ohm_m2": 19.9}, "ground_state": {"method": "r²SCAN", "program": "dft", "energy_above_hull_meV_per_atom": 25, "magnetic_order": "none"}, "notes_on_the_results": {"notes": ["The plasma frequency is 5.85 eV along a, 5.24 along b and 4.05 along c, with a root mean square of 5.10. On their own k-mesh, these sums have 0.37 states per eV and atom at the Fermi level.", "The resistivity times λ is 10.9 × 10⁻¹⁶ Ω m² along a, 13.8 along b and 19.9 along c, with a harmonic mean of 14.0."]}, "run_times": {"this_property": ["r²SCAN single point with band energies (6 atoms, 448 k-points, bands at 132 k-points): 21 s on 4 vCPUs (AMD EPYC).", "r²SCAN single point with band energies, 2 runs (6 atoms, 448 k-points): 11 s (bands at 308 k-points) and 12 s (bands at 320 k-points) on 16 vCPUs (AMD EPYC).", "BoltzTraP2, band interpolation and Boltzmann transport, 2 runs (6 atoms, 4 bands): 8 s (132 irreducible k-points) and 10 s (308 irreducible k-points) on 4 vCPUs (AMD EPYC).", "Together these used 8.7 vCPU-minutes."]}}